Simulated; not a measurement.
{"formula": "BaLa2Pt9", "space_group": "R-3m", "property": "relaxed structure and formation energy", "method": {"name": "r²SCAN", "program": "our DFT code", "known_error": "On alloys and other crystals with few anions or none in our tests, it missed measured formation enthalpies by 0.05 eV per atom and volumes by 1.5% on average. Its competing phases and elements may have used any of our builds. Put on one zero, their energies agreed within 0.13 meV per atom in nine of ten, but about one magnetic run in fifty ended in another state."}, "notes": ["A learned potential took the relaxation's first steps, and DFT finished it. No distortion of lower symmetry was looked for, except any that an order of spins or orbitals brings, so the crystal may be unstable against one.", "The values with spin–orbit coupling rest on a further run, with no atom moved. All the others leave it out. In our tests on six compounds, our DFT code and VASP differed by 0.01 eV per atom on average in the coupling's effect on the formation energy.", "The hull is built from a list of measured and predicted phases of these elements, in the same method. Most of those were relaxed by a learned potential and then loosely by DFT, which in a few left the potential's cell as it was.", "In our tests the cohesive energies of 22 transition metals missed by 0.4 eV per atom on average, and a compound carries its elements' errors in proportion.", "The states at the Fermi level are averaged over about 0.1 eV.", "A label such as Pt1 counts that element's sites, in the structure's order.", "The formation energy is relative to bcc Ba, double hcp La and fcc Pt.", "Our list of phases has no other structure of this formula, so none was compared."], "values": {"formation_energy_eV_per_atom": -0.912, "energy_above_hull_meV_per_atom": 25, "cohesive_energy_eV_per_atom": 6.0, "band_gap_eV": 0.0, "states_at_fermi_level_per_eV_per_atom": 0.69, "unenhanced_sommerfeld_coefficient_mJ_per_K2_per_mol_of_atoms": 1.62, "density_g_per_cm3": 15.28, "volume_Å3_per_atom": 19.66, "magnetic_order": "none", "formation_energy_with_spin_orbit_eV_per_atom": -0.879, "band_gap_with_spin_orbit_eV": 0.0, "states_at_fermi_level_with_spin_orbit_per_eV_per_atom": 0.7, "dimensions_of_bonding": 3, "is_polar": false, "nearest_neighbours_Å": {"Pt–Pt": 2.72, "La–Pt": 3.12, "Ba–Pt": 3.2}, "neighbours": {"Ba": "18 Pt (6 at 3.20 and 12 at 3.57 Å) and 2 La at 3.68 Å", "La": "12 Pt (6 at 3.12, 3 at 3.29 and 3 at 3.33 Å), 3 La at 3.53 Å and 1 Ba at 3.68 Å", "Pt1": "6 Pt at 2.72 Å and 6 La at 3.29 Å [icosahedron]", "Pt2": "9 Pt (3 at 2.72, 3 at 2.80 and 3 at 3.20 Å) and 3 Ba at 3.20 Å", "Pt3": "7 Pt (2 at 2.72, 2 at 2.74 and 3 at 2.80 Å), 3 La (2 at 3.12 and 1 at 3.33 Å) and 2 Ba at 3.57 Å [icosahedron]"}, "lowest_mixture_of_other_formulas": [{"formula": "La2Pt7", "space_group": "R-3m", "share_of_atoms": 0.75, "formation_energy_eV_per_atom": -0.962, "structure_is_by_analogy": true}, {"formula": "BaPt2", "space_group": "Fd-3m", "share_of_atoms": 0.25, "formation_energy_eV_per_atom": -0.863, "structure_is_from": "the Materials Project"}], "energy_above_that_mixture_meV_per_atom": 25}, "structure": {"cell": {"a": 5.545, "c": 26.581}, "sites": [["Ba", "3a", 0, 0, 0], ["La", "6c", 0, 0, 0.1386], ["Pt", "3b", 0, 0, 0.5], ["Pt", "6c", 0, 0, 0.3318], ["Pt", "18h", 0.1649, 0.8351, 0.2488]], "relaxed_in": "r²SCAN", "before_relaxation": {"source": "a calculated one from the Alexandria database", "space_group": "R-3m", "cell": {"a": 5.579, "c": 26.783}, "sites": [["Ba", "3a", 0, 0, 0], ["La", "6c", 0, 0, 0.1391], ["Pt", "3b", 0, 0, 0.5], ["Pt", "6c", 0, 0, 0.3316], ["Pt", "18h", 0.1649, 0.8351, 0.2484]]}}, "notes_on_the_results": {"notes": ["The relaxed crystal is itself among the listed phases, one from Alexandria.", "No lower state came from starting with parallel spins."]}, "run_times": {"relaxation_and_ground_state": ["The learned potential PET-MAD, first guess at the structure, which DFT may not use (12 atoms): 15 s on 4 vCPUs (AMD EPYC).", "Our DFT code, r²SCAN single point, 5 runs (12 atoms): from 13 s (49 k-points, spin-polarised) to 23 s (196 k-points, spin-polarised, light settings) on 4 vCPUs, summing to 89 s.", "Our DFT code, r²SCAN relaxation (12 atoms, 196 k-points, 4 steps): 10 s on 16 vCPUs (AMD EPYC).", "Our DFT code, r²SCAN single point with band energies (12 atoms, 196 k-points, bands at 98 k-points): 15 s on 16 vCPUs (Intel Xeon).", "Our DFT code, r²SCAN single point with density of states (12 atoms, 108 k-points, 864-point k-mesh for the density of states): 13 s on 16 vCPUs (AMD EPYC).", "Our DFT code, r²SCAN+SOC single point with density of states (12 atoms, 108 k-points, 864-point k-mesh for the density of states): 29 s on 16 vCPUs (AMD EPYC).", "Together these used 25 vCPU-minutes."]}}